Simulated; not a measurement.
{"material": "Fm-3m Th(100) on Fm-3m YSe(100)", "family": "joints between two conductors", "design": {"substrate": "YSe", "film": "Th", "fit": 1}, "method": "One abrupt interface between two stoichiometric slabs in vacuum, at 0 K, with the film strained to the substrate. Indices are on the axes of each space group's standard setting. Each crystal was relaxed beforehand in r²SCAN+rVV10 in VASP. The learned potential PET-MAD ranked its faces and endings, and with D3 chose the arrangement, and but for magnetic metals and some other magnets set the film's thinning and inner displacements and each slab's far face, which DFT holds as they are. r²SCAN+rVV10 in our DFT code (PAW, 480 eV, dipole correction) relaxed up to 6 Å on each side of the interface, and the same atoms of each slab alone, for up to three pairs of endings. The values are those of the pair with the highest work of separation less the cost of its two cuts, which is the potential's less what the bare slabs gain in DFT.", "check_against_measurements": {"summary": "The works were compared with published values for 30 pairs. The 6 pairs of solid elements, whose values rest on estimated surface energies, were 0.27 J/m² off (root mean square), but the 24 of a metal on a carbide, nitride or boride, mostly measured as liquid drops and then raised by 28% (the median by which the solid metals' calculated surface energies exceed their liquids' measured surface tensions), were 1.3 J/m² too high on average, and their differences hardly beat predicting none (1.15 against 1.26 J/m²). The work functions of 41 faces, nearly all of elements, were 0.31 eV off, and 0.11 eV too low on average. Works between other compounds, and the distance, are unchecked. About a fifth of the library was added after this comparison: most of its magnets, ordered alloys and semimetals, every crystal of over 24 atoms, and those with Pr, Nd or a noble gas.", "properties": {"work of separation": {"bar": "missed, with an error in a change of 1.18 J/m², against a bar of 0.45 and 1.44 for predicting no change", "least_change_taken_as_resolved": "1.45 J/m²"}, "contact potential": {"bar": "missed, with an error in a change of 0.41 eV, against a bar of 0.30 and 0.82 for predicting no change", "least_change_taken_as_resolved": "0.45 eV"}}}, "warnings": ["Nothing tests how far the two crystals would react in time, or whether this interface could be grown. Other faces, endings or oxygen contents can give very different values."], "substrate": {"formula": "YSe", "space_group": "Fm-3m", "lattice_lengths_A": [5.742, 5.742, 5.742], "face": "(100)", "cells_in_the_ending": 1, "outer_planes_before_relaxing": "YSe, YSe at 2.9 Å", "on_the_relaxed_bare_face": "each element's outermost atom lies at a depth of 0.0 Å for Se and 0.4 Å for Y", "bare_work_function_eV": 2.65}, "film": {"formula": "Th", "space_group": "Fm-3m", "lattice_lengths_A": [5.022, 5.022, 5.022], "face": "(100)", "cells_in_the_ending": 1, "outer_planes_before_relaxing": "Th, Th at 2.5 Å", "note": "The lattice lengths are the unstrained crystal's, and the bare levels the strained film's.", "bare_work_function_eV": 3.35}, "fit": "5 cells of Th(100) on 4 of YSe(100), with [031] along [011], in 65.9 Å² and 65 atoms; the film is strained by +2.3% and +2.3% in the plane and −1.8% along its normal", "values": {"work_of_separation_J_per_m2": 1.33, "shortest_distance_across_A": 2.99, "contact_potential_eV": 0.7}, "standard_errors": {}, "definitions": {"work_of_separation_J_per_m2": "The energy to part the interface into two relaxed slabs, with the film still strained.", "shortest_distance_across_A": "The shortest distance between an atom of the substrate and one of the film.", "contact_potential_eV": "The film's work function less the substrate's, on the bare faces that join."}, "search": ["the learned potential PET-MAD, with D3's dispersion, relaxed 32 placings, and has a work of separation of 1.26 J/m² for this one", "YSe ends, before relaxing and in one cell of its face, in YSe, YSe at 2.9 Å"], "other_endings": [], "bonding": "shortest distance across 2.99 Å (Th–Se, the film's atom first); contacts within 1.17 times their covalent radii and 0.7 Å of both atoms' shortest: Th–Se 13.7 per nm² at 2.99–3.61 Å, Th–Y 6.1 per nm² at 3.51 Å", "structure": {"cell_A": [[8.12, 0.0, 0.0], [0.0, 8.12, 0.0], [0.0, 0.0, 38.4]], "symbols": "Y Se Y Se Y Se Y Se Y Se Y Se Y Se Y Se Y Se Y Se Y Se Y Se Y Se Y Se Y Se Y Se Y Se Y Se Y Se Y Se Th Th Th Th Th Th Th Th Th Th Th Th Th Th Th Th Th Th Th Th Th Th Th Th Th", "substrate_atoms": 40, "positions_from_the_learned_potential_A": [[8.12, 8.12, 7.76], [2.03, 2.03, 7.36], [2.03, 2.02, 10.34], [8.12, 8.12, 10.48], [0.0, 0.0, 13.28], [2.03, 2.03, 13.28], [2.04, 2.03, 16.22], [0.0, 0.01, 16.1], [8.1, 8.07, 18.91], [2.05, 2.03, 19.16], [8.12, 4.06, 7.76], [2.03, 6.09, 7.36], [2.03, 6.08, 10.34], [8.12, 4.06, 10.48], [0.0, 4.06, 13.28], [2.03, 6.09, 13.28], [2.04, 6.09, 16.1], [8.12, 4.06, 16.1], [0.07, 4.03, 18.91], [2.04, 6.09, 18.88], [4.06, 8.12, 7.76], [6.09, 2.03, 7.36], [6.09, 2.02, 10.34], [4.06, 8.12, 10.48], [4.06, 0.0, 13.28], [6.09, 2.03, 13.28], [6.1, 2.03, 16.32], [4.07, 0.01, 16.11], [4.02, 0.03, 18.92], [6.11, 2.03, 19.31], [4.06, 4.06, 7.76], [6.09, 6.09, 7.36], [6.09, 6.08, 10.34], [4.06, 4.06, 10.48], [4.06, 4.06, 13.28], [6.09, 6.09, 13.28], [6.1, 6.09, 16.22], [4.07, 4.06, 16.1], [4.11, 4.12, 18.91], [6.11, 6.09, 19.16], [0.44, 1.21, 31.04], [7.74, 6.89, 28.81], [0.44, 1.2, 26.58], [7.77, 6.89, 24.29], [0.43, 1.44, 21.97], [2.06, 6.08, 31.04], [1.25, 3.64, 28.81], [2.06, 6.08, 26.58], [1.24, 3.68, 24.28], [2.05, 6.09, 21.87], [5.31, 7.71, 31.04], [4.49, 5.27, 28.81], [5.31, 7.7, 26.58], [4.46, 5.26, 24.29], [5.53, 7.71, 21.97], [6.93, 4.46, 31.04], [6.12, 2.02, 28.81], [6.93, 4.45, 26.58], [6.13, 2.02, 24.39], [6.69, 4.45, 21.97], [3.68, 2.84, 31.04], [2.87, 0.39, 28.81], [3.68, 2.83, 26.58], [2.87, 0.36, 24.29], [3.69, 2.6, 21.97]], "relaxed_positions_A": [[8.12, 8.12, 7.76], [2.03, 2.03, 7.36], [2.03, 2.02, 10.34], [8.12, 8.12, 10.48], [0.0, 0.0, 13.28], [2.03, 2.03, 13.28], [2.03, 2.03, 16.21], [-0.0, 0.0, 16.09], [8.09, 8.06, 18.87], [2.03, 2.03, 19.17], [8.12, 4.06, 7.76], [2.03, 6.09, 7.36], [2.03, 6.08, 10.34], [8.12, 4.06, 10.48], [0.0, 4.06, 13.28], [2.03, 6.09, 13.28], [2.03, 6.09, 16.13], [8.12, 4.06, 16.09], [0.06, 4.03, 18.87], [2.03, 6.09, 18.94], [4.06, 8.12, 7.76], [6.09, 2.03, 7.36], [6.09, 2.02, 10.34], [4.06, 8.12, 10.48], [4.06, 0.0, 13.28], [6.09, 2.03, 13.28], [6.09, 2.03, 16.31], [4.07, 0.0, 16.09], [4.0, 0.03, 18.87], [6.09, 2.03, 19.34], [4.06, 4.06, 7.76], [6.09, 6.09, 7.36], [6.09, 6.08, 10.34], [4.06, 4.06, 10.48], [4.06, 4.06, 13.28], [6.09, 6.09, 13.28], [6.09, 6.09, 16.21], [4.06, 4.05, 16.09], [4.09, 4.12, 18.87], [6.09, 6.09, 19.17], [0.41, 1.22, 31.36], [7.72, 6.9, 29.14], [0.41, 1.21, 26.9], [7.73, 6.9, 24.41], [0.4, 1.53, 21.96], [2.04, 6.09, 31.36], [1.22, 3.65, 29.14], [2.04, 6.09, 26.9], [1.22, 3.67, 24.41], [2.03, 6.08, 21.93], [5.28, 7.72, 31.36], [4.47, 5.28, 29.14], [5.28, 7.71, 26.9], [4.45, 5.27, 24.41], [5.6, 7.73, 21.96], [6.91, 4.47, 31.36], [6.1, 2.03, 29.14], [6.91, 4.46, 26.9], [6.09, 2.03, 24.5], [6.59, 4.45, 21.96], [3.66, 2.85, 31.36], [2.85, 0.4, 29.14], [3.66, 2.84, 26.9], [2.85, 0.39, 24.41], [3.67, 2.52, 21.96]], "largest_force_eV_per_A": 0.034}, "run_times": ["structure search with the learned potential PET-MAD and D3 (65 atoms): 103 s on 16 vCPUs (Intel Xeon).", "r²SCAN+rVV10 relaxation of a slab in our DFT code, 3 runs (25 to 65 atoms): 67 to 560 s each on 16 vCPUs (Intel Xeon).", "r²SCAN+rVV10 single point of a slab in our DFT code, 2 runs (40 to 65 atoms): 27 to 164 s each on 16 vCPUs (AMD EPYC, Intel Xeon).", "r²SCAN+rVV10 single point of a slab in our DFT code (25 atoms): 94 s on 16 vCPUs (Intel Xeon)."]}